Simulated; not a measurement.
{"formula": "ErCu(TeO3)2Cl", "space_group": "P2_1/c", "property": "magnetic ordering temperature, exchange couplings and magnons", "method": {"name": "r²SCAN+U (U = 3 eV on Cu) fit to collinear orders' energies, with a classical Monte Carlo", "program": "Our DFT code and UppASD 6.0.2", "known_error": "Our tests had too few crystals with such spins to give its error."}, "notes": ["These values belong to the calculated collinear order, which may well not be the real one, and another order would have others.", "The couplings are from the energies of collinear orders, with the relaxed crystal held. 14 runs were made, in cells of up to 88 atoms. The k-meshes have 8 to 20 points.", "Without a U, this fit gave KCuF₃ five times its measured temperature, so with spins on Cu its temperatures may be far too high.", "The Curie–Weiss temperature is much rougher than an ordering temperature, and can have the wrong sign where couplings compete.", "A coupling's neighbours are the number of such pairs that an atom of its first site has, on average.", "With the same couplings, quantum spins S would have mean-field and Curie–Weiss temperatures (S + 1)/S times as large as these classical ones.", "With a U the couplings and magnons may still be too strong. Classical spins order too low, which can hide that in the temperature.", "The values leave out spin–orbit coupling.", "The remaining notes are on the crystal's structure and ground state.", "Er is calculated as trivalent, with its 4f electrons held in the core, so their moment and levels are left out. Its PAW file is pslibrary's, regenerated with an added f projector that was set by agreement with VASP.", "In our tests on ten oxides and oxychlorides of divalent Cu, the gap in r²SCAN with a U missed measured ones by 0.4 eV on average, and was from 1.0 too narrow to 0.4 too wide.", "The ground state leaves out spin–orbit coupling, which may narrow its gap.", "r²SCAN+U can choose the wrong magnetic order, or give one to a crystal that really has none."], "caution": "Some of these results are doubtful; see the notes after them.", "values": {"neel_temperature_without_4f_moments_K": 2.7, "mean_field_temperature_without_4f_moments_K": 13, "curie_weiss_temperature_without_4f_moments_K": -13, "model_keeps_the_order": null, "magnon_bandwidth_meV": null, "mean_spins_with_what_they_induce_μB": {"Cu": 1.0}, "chief_couplings": [{"pair": "Cu–Cu", "distance_Å": 4.62, "neighbours": 2, "spins": "opposed", "J_meV": -0.06}, {"pair": "Cu–Cu", "distance_Å": 5.37, "neighbours": 2, "spins": "opposed", "J_meV": -1.59}, {"pair": "Cu–Cu", "distance_Å": 6.54, "neighbours": 2, "spins": "parallel", "J_meV": 0.02}, {"pair": "Cu–Cu", "distance_Å": 7.62, "neighbours": 1, "spins": "opposed", "J_meV": -0.03}, {"pair": "Cu–Cu", "distance_Å": 8.02, "neighbours": 4, "spins": "half opposed", "J_meV": 0.02}, {"pair": "Cu–Cu", "distance_Å": 8.1, "neighbours": 1, "spins": "parallel", "J_meV": -0.02}]}, "structure": {"cell": {"a": 5.37, "b": 14.869, "c": 9.101, "beta": 98.68}, "sites": [["Er", "4e", 0.2454, 0.0867, 0.4744], ["Cu", "4e", 0.2296, 0.2239, 0.1738], ["Te", "4e", 0.2511, 0.6509, 0.7802], ["Te", "4e", 0.2719, 0.589, 0.2932], ["Cl", "4e", 0.2214, 0.106, 0.9526], ["O", "4e", 0.0025, 0.1739, 0.6025], ["O", "4e", 0.0259, 0.6773, 0.2216], ["O", "4e", 0.1252, 0.517, 0.1352], ["O", "4e", 0.3797, 0.5437, 0.8735], ["O", "4e", 0.4685, 0.1399, 0.2973], ["O", "4e", 0.487, 0.2118, 0.5945]], "relaxed_in": "r²SCAN+U (U = 3 eV on Cu)", "starting_structure": "a measured one from the Crystallography Open Database"}, "ground_state": {"method": "r²SCAN+U", "program": "our DFT code", "energy_above_hull_meV_per_atom": 0, "magnetic_order_without_4f_moments": "antiferromagnetic"}, "notes_on_the_results": {"notes": ["They are fitted to E = −Σ J e·e over pairs of unit vectors, so a positive J favours parallel spins. There are 7 couplings, out to 8.1 Å, which take in those of longer bonds. The fit has no separate term for one bond within that reach, at 7.58 Å, so its coupling is either missing or taken in by others. The fit misses the energies by 0.02 meV per spin, where those energies span 3.3 meV per spin. The 4f spins of Er are left out, since those electrons are held in the core. So these results are for the other spins alone. In the real crystal the 4f spins couple to those, which can change the order, its temperature and its magnons, most where the other spins' own couplings are weak.", "All of one atom's couplings add up to: Cu +3.35 meV. In such a sum each counts as positive where it favours this order. In the model, parallel spins lie 3.3 meV per spin above this order, with the structure held.", "Cooled in UppASD, the model ends in another collinear order, under 0.01 meV per spin below this order. That gain is 0.2% of the cooled state's energy. In that state the Cu–Cu pairs at 8.02 Å that are opposed in this order have a mean cosine of +1.00, and the Cu–Cu pairs at 8.02 Å that are parallel in this order have a mean cosine of −1.00. The gain is under twice what the fit misses its own energies by, so it doesn't show which state is really lower.", "In a classical Monte Carlo (UppASD) the cooled state orders at 2.7 K, against 13 K in mean field. That state isn't the collinear order that was calculated, but is nearly level with it and has no net moment either, so its temperatures are taken for the crystal's. In one direction its order has next to no stiffness, since its layers or chains are hardly coupled or since couplings cancel, and a lone layer or chain of such spins never quite orders. So the Monte Carlo's figure is only an estimate: the temperature at which the order spreads across the finite sample that was simulated, or across one of its layers. Whether and where the real crystal orders would depend on its anisotropy and on quantum fluctuations, which are left out."]}, "run_times": {"this_property": ["Our DFT code, r²SCAN+U single point, 14 runs (spin-polarised): from 26 s (44 atoms, 20 k-points) to 88 s (88 atoms, 12 k-points) on 16 vCPUs (AMD EPYC), summing to 13 min.", "UppASD, classical Heisenberg Monte Carlo temperature scan with the model's ground state and spin waves (8 spins and 48 couplings per cell, supercells of some thousands of spins): 50 s on 16 vCPUs (Intel Xeon).", "Together these used 3.6 vCPU-hours."]}}